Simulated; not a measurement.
{"formula": "Y3C2", "space_group": "R-3c", "property": "relaxed structure and formation energy", "method": {"name": "r²SCAN", "program": "dft", "known_error": "On alloys and other crystals with few anions or none in our tests, it missed measured formation enthalpies by 0.05 eV per atom and volumes by 1.5% on average. Its competing phases and elements may have used any of our builds. Put on one zero, their energies agreed within 0.13 meV per atom in nine of ten, but about one magnetic run in fifty ended in another state."}, "notes": ["A learned potential took the relaxation's first steps, and DFT finished it. No distortion of lower symmetry was looked for, except any that an order of spins or orbitals brings, so the crystal may be unstable against one.", "The hull is built from a list of measured and predicted phases of these elements, in the same method. Most of those were relaxed by a learned potential and then loosely by DFT, which in a few left the potential's cell as it was.", "In our tests the cohesive energies of 22 transition metals missed by 0.4 eV per atom on average, and a compound carries its elements' errors in proportion.", "The states at the Fermi level are averaged over about 0.1 eV.", "The formation energy is relative to hcp Y (ferromagnetic in r²SCAN, unlike the real metal; the moments lower that metal by about 40 meV per Y atom) and graphite."], "caution": "Some of these results are doubtful; see the notes after them.", "values": {"formation_energy_eV_per_atom": -0.337, "energy_above_hull_meV_per_atom": 97, "cohesive_energy_eV_per_atom": 5.86, "band_gap_eV": 0.0, "states_at_fermi_level_per_eV_per_atom": 0.4, "unenhanced_sommerfeld_coefficient_mJ_per_K2_per_mol_of_atoms": 0.95, "density_g_per_cm3": 4.91, "volume_Å3_per_atom": 19.68, "magnetic_order": "ferromagnetic", "kind_of_order_is_decided_in_this_method": true, "net_moment_μB_per_formula_unit": 0.79, "dimensions_of_bonding": 3, "is_polar": false, "nearest_neighbours_Å": {"Y–C": 2.49}, "neighbours": {"Y": "4 C (2 at 2.49 and 2 at 2.56 Å) and 12 Y at 3.36 to 3.69 Å", "C": "6 Y (3 at 2.49 and 3 at 2.56 Å)"}, "lowest_mixture_of_other_formulas": [{"formula": "Y2C", "space_group": "R-3m", "share_of_atoms": 0.72, "formation_energy_eV_per_atom": -0.418, "structure_is_from": "the Materials Project"}, {"formula": "Y3C4", "space_group": "P4/mnc", "share_of_atoms": 0.28, "formation_energy_eV_per_atom": -0.475, "structure_is_from": "the Materials Project"}], "energy_above_that_mixture_meV_per_atom": 97}, "structure": {"cell": {"a": 6.195, "c": 17.762}, "sites": [["Y", "18e", 0.3127, 0, 0.25], ["C", "12c", 0, 0, 0.1561]], "relaxed_in": "r²SCAN", "before_relaxation": {"source": "a calculated one from the Alexandria database", "space_group": "R-3c", "cell": {"a": 6.221, "c": 17.667}, "sites": [["Y", "18e", 0.3127, 0, 0.25], ["C", "12c", 0, 0, 0.1556]]}}, "notes_on_the_results": {"notes": ["Through its 4 C, Y shares edges with 4 Y, and corners with 12 Y (Y–C–Y 93 to 170°).", "Another structure of this formula, one from Alexandria in space group P-3m1, lies 87 meV per atom below the crystal. That structure has a formation energy of −0.424 eV per atom and 21.3 Å³ per atom, and is listed with 5 atoms in its primitive cell. On its own mesh of k-points, that structure's gap is zero in r²SCAN.", "DFT often gives a metal weak moments that the real one lacks, so this one's may not be real."]}, "run_times": {"relaxation_and_ground_state": ["The learned potential PET-MAD, first guess at the structure, which DFT may not use (10 atoms): 12 s on 4 vCPUs (AMD EPYC).", "r²SCAN single point, 7 runs (10 atoms): from 8 s (196 k-points, light settings) to 30 s (196 k-points, spin-polarised, light settings) on 4 vCPUs (AMD EPYC), summing to 87 s.", "r²SCAN single point, 5 runs (spin-polarised): from 7 s (10 atoms, 196 k-points, light settings) to 14 s (10 atoms, 448 k-points) on 16 vCPUs (AMD EPYC), summing to 49 s.", "r²SCAN relaxation, 2 runs (10 atoms, 6×6×6 k-mesh): 6 s (4 steps) and 10 s (spin-polarised, 5 steps) on 16 vCPUs (AMD EPYC).", "r²SCAN single point with band energies (10 atoms, 448 k-points, bands at 162 k-points, spin-polarised): 15 s on 16 vCPUs (AMD EPYC).", "Together these used 28 vCPU-minutes."]}}